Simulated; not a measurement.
{"formula": "Ba3VO5", "space_group": "P4/ncc", "property": "electric field gradients and quadrupole couplings", "method": {"name": "r²SCAN+U (U = 1 eV on V)", "program": "dft", "known_error": "In our tests on 74 crystals, none a known magnet or with a U, 83 quadrupole couplings lay typically 10% from the measured ones, but small ones can be far off, and in four salts with nearly degenerate d orbitals Fe's Mössbauer splittings were mostly 1.6 to 3 times too large."}, "notes": ["The gradients are for atoms at rest. Vzz is the tensor's principal value of largest size. A coupling is the size of eQVzz/h, for the isotope's tabulated quadrupole moment Q (Stone, IAEA, INDC(NDS)-0833, 2021). A site's number counts its element's sites in the structure's order.", "The gradients are those of the magnetic state, whose order, uneven filling of the orbitals or slight distortion can give a site a gradient or an asymmetry that the structure's symmetry forbids. Where it makes a site's atoms differ, the largest is given. An NQR line leaves out the hyperfine field of that order, which would split it.", "The remaining notes are on the crystal's structure and ground state.", "r²SCAN+U can choose the wrong magnetic order, or give one to a crystal that really has none.", "A U can give moments to a compound with one d electron that really has none, as it does the metal SrVO₃, and VO₂, whose ions really pair."], "caution": "The crystal's structure or ground state is in some doubt; see the notes after the results.", "values": {"sites": {"Ba1": {"Vzz_1e21_V_per_m2": -7.71, "asymmetry": 0.0, "isotope": "137Ba", "quadrupole_coupling_size_MHz": 44.0, "highest_NQR_line_MHz": 22.0}, "Ba2": {"Vzz_1e21_V_per_m2": -14.0, "asymmetry": 0.25, "isotope": "137Ba", "quadrupole_coupling_size_MHz": 79.9, "highest_NQR_line_MHz": 40.4}, "V": {"Vzz_1e21_V_per_m2": 6.2, "asymmetry": 0.0, "Vzz_axis": "along c", "isotope": "51V", "quadrupole_coupling_size_MHz": 7.79, "highest_NQR_line_MHz": 1.67}, "O1": {"Vzz_1e21_V_per_m2": 1.36, "asymmetry": 0.0, "isotope": "17O", "quadrupole_coupling_size_MHz": 0.843, "highest_NQR_line_MHz": 0.253}, "O2": {"Vzz_1e21_V_per_m2": -1.48, "asymmetry": 0.33, "isotope": "17O", "quadrupole_coupling_size_MHz": 0.915, "highest_NQR_line_MHz": 0.269}}}, "structure": {"origin_choice": 2, "cell": {"a": 7.287, "c": 11.93}, "sites": [["Ba", "4c", 0.25, 0.25, -0.0037], ["Ba", "8f", 0.0685, 0.9315, 0.25], ["V", "4b", 0.75, 0.25, 0], ["O", "4c", 0.25, 0.25, 0.2778], ["O", "16g", 0.0992, 0.6327, 0.4056]], "relaxed_in": "r²SCAN+U (U = 1 eV on V)", "starting_structure": "a guess, made by putting other elements into another crystal's structure, and relaxing or resizing it with learned potentials"}, "ground_state": {"method": "r²SCAN+U", "program": "dft", "energy_above_hull_meV_per_atom": 0, "magnetic_order": "antiferromagnetic", "kind_of_order_is_decided_in_this_method": false}, "notes_on_the_results": {"notes": ["By Löwdin's projections, V's d orbitals hold 3.33 electrons, and dxy + dx²−y² − (dxz + dyz)/2 − dz² is +0.57, with z along the axis of Vzz. These counts move charge from anions to cations, so they compare only between sites with like neighbours, and to about 0.03 electron. A positive imbalance makes Vzz more positive, but uneven p orbitals, which aren't counted, often outweigh it.", "The remaining notes are on the crystal's structure and ground state.", "The magnetic order is undecided, since the lowest states are too close to rank with confidence.", "The gap depends on the order: in r²SCAN+U and on the same k-points, another state, with a net moment of 0.5 μB per formula unit, has a gap that is 0.08 eV narrower.", "The electrons with a U may settle in several states, and this is the lowest that a search found in this cell."]}, "run_times": {"this_property": ["r²SCAN+U single point with electric field gradients (36 atoms, 64 k-points, spin-polarised): 73 s on 16 vCPUs (AMD EPYC).", "r²SCAN+U single point (36 atoms, 64 k-points, spin-polarised): 73 s on 16 vCPUs (AMD EPYC).", "Together these used 39 vCPU-minutes."]}}